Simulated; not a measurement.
{"material": "amorphous Cu₆₉Hf₃₁", "family": "amorphous metals", "design": {"base": "Cu", "second": "Hf", "second_percent": 31, "third": null, "third_percent": 0, "fourth": null, "fourth_percent": 0}, "nominal_atomic_percent": {"Cu": 69.0, "Hf": 31.0}, "method": "One cell of this glass, which learned potentials quenched from the melt and DFT then relaxed. One cell's values scatter about the glass's. So fast a quench leaves more disorder than a real glass has, and the composition may really crystallise or unmix. VASP then calculated the cells in r²SCAN at one k-point, without spin. A cell counts as relaxed if no force is over 0.15 eV/Å. For the moduli, our DFT code relaxed the atoms of this cell further, to a tolerance of 0.01 eV/Å, in r²SCAN at one k-point, at VASP's volume and with spin treated as in VASP. No atom moved by more than 0.05 Å. Our DFT code then relaxed the atoms again under each of six strains, at ±1%. A cell gives no moduli if an atom then moves by over 0.15 Å. One k-point is coarse for a metal, so a finer mesh could move the moduli either way. The moduli are Voigt's averages, an upper bound. Neighbours are counted within the mean of their solid-angle shells, and their means are over the atoms. The mean bond length averages each kind of bond's median. The formation energy is from the elements' crystals and molecules, whose runs had their own cutoff and k-meshes, with no correction.", "check_against_measurements": {"summary": "Against measurements on amorphous metals, this method's mean error, and its root-mean-square error in a change, were: density 3% high and 9% (31 cases); Young's modulus 9% low and 17% (58 cases, and 2 with no value). Over amorphous materials of all sorts, they were 1% high and 2% for 50 bond lengths, and 1% high and 13% for 53 coordination numbers. No formation energy or thermal conductivity was compared. Magnetisations were compared almost only for alloys rich in Fe, Co and Ni. The spins start parallel, so a dilute alloy can keep a moment here and really be no ferromagnet, as Co₄₅Y₅₅ did, with 0.12 T. Moduli for which DFT relaxed the atoms under strain, as here, weren't compared with measurements. In those that were, a learned potential proposed how the atoms shift, which relaxes them less fully, and so gives stiffer values. So this record's method is probably further below measured moduli, on average, than that comparison shows.", "properties": {"density": {"bar": "missed, with an error in a change of 9%, against a bar of 5.5% and 80% for predicting no change", "least_change_taken_as_resolved": "10%"}, "Young's modulus": {"bar": "unchecked", "least_change_taken_as_resolved": "22%"}}}, "known_limit": "The mean bond length averages each kind of bond's median length, by their numbers. So it isn't a true mean, and can't show a tail of long bonds.", "atoms_in_the_cell": {"Cu": 70, "Hf": 31}, "density_g_per_cm3": 11.073, "youngs_modulus_gpa": 91.033, "mean_coordination": 11.901, "mean_bond_length_angstrom": 2.742, "formation_energy_ev_per_atom": -0.05, "bulk_modulus_gpa": 142.664, "shear_modulus_gpa": 32.66, "failures": [], "structure_from_the_learned_potential": {"cubic_cell_side_angstrom": 11.442, "positions_angstrom": {"Cu": [[8.623, 9.597, 2.561], [1.91, 3.761, 7.35], [4.641, 0.107, 7.004], [5.622, 9.174, 6.551], [7.199, 6.588, 5.69], [6.558, 2.996, 10.17], [9.672, 11.359, 5.774], [8.147, 0.497, 1.584], [8.431, 1.978, 6.104], [1.549, 8.228, 7.333], [4.241, 3.2, 11.378], [7.14, 11.146, 6.651], [7.129, 1.456, 8.286], [0.436, 1.226, 5.108], [8.08, 5.503, 1.446], [0.481, 8.134, 0.185], [0.687, 4.518, 9.322], [5.527, 7.809, 4.416], [0.792, 1.929, 2.7], [7.65, 0.001, 4.196], [9.667, 4.596, 8.783], [2.964, 10.305, 5.929], [5.542, 0.574, 2.856], [10.046, 2.642, 4.419], [3.465, 7.987, 5.754], [4.322, 4.201, 7.259], [3.106, 0.519, 10.761], [8.556, 4.074, 10.866], [5.62, 4.785, 5.255], [9.73, 7.806, 9.257], [4.21, 6.445, 10.706], [9.646, 4.278, 6.258], [3.033, 4.316, 9.57], [3.41, 1.442, 1.576], [8.719, 6.41, 7.468], [3.713, 5.275, 1.305], [2.873, 6.578, 8.638], [1.917, 5.966, 11.054], [7.817, 9.072, 10.144], [2.586, 5.791, 6.323], [3.766, 9.027, 8.002], [10.762, 1.145, 0.795], [5.448, 8.169, 9.672], [10.559, 5.143, 3.998], [3.584, 3.444, 5.16], [7.55, 7.377, 3.214], [7.397, 2.938, 1.131], [6.258, 9.656, 2.87], [5.987, 4.871, 0.374], [7.786, 2.161, 3.34], [5.928, 5.711, 2.815], [10.693, 2.902, 10.364], [1.221, 10.506, 4.124], [1.76, 2.188, 9.162], [2.792, 7.825, 1.33], [0.661, 7.087, 9.415], [2.405, 1.475, 6.719], [4.279, 10.216, 0.921], [9.599, 6.909, 5.188], [0.196, 9.327, 9.112], [2.694, 11.168, 8.518], [10.503, 9.286, 4.438], [10.375, 8.542, 6.868], [5.322, 10.737, 4.853], [8.185, 7.847, 0.714], [7.477, 8.476, 7.882], [5.332, 4.86, 9.383], [2.601, 3.544, 2.743], [0.654, 8.8, 2.477], [6.858, 10.113, 0.541]], "Hf": [[7.968, 4.576, 4.197], [10.838, 2.258, 7.591], [1.08, 5.803, 2.069], [2.745, 9.03, 10.383], [5.879, 1.99, 5.562], [1.024, 3.877, 4.867], [7.249, 4.087, 7.599], [0.267, 0.281, 9.928], [8.034, 9.078, 5.27], [10.297, 0.154, 3.161], [3.08, 1.029, 4.154], [9.908, 9.892, 0.159], [5.523, 7.722, 1.131], [0.974, 7.455, 4.719], [11.388, 5.958, 7.187], [8.626, 1.258, 10.495], [10.532, 5.796, 11.121], [1.536, 3.048, 0.301], [9.248, 10.663, 8.376], [5.652, 0.991, 0.239], [0.563, 10.728, 6.856], [5.216, 3.232, 2.727], [3.532, 9.295, 3.376], [3.581, 5.953, 3.892], [7.498, 6.392, 9.966], [5.242, 6.681, 7.396], [5.914, 10.626, 9.138], [1.522, 10.972, 1.338], [10.057, 3.562, 1.836], [9.992, 7.235, 2.484], [4.416, 2.05, 8.774]]}}, "structure_relaxed_by_dft": {"cubic_cell_side_angstrom": 11.439, "positions_angstrom": {"Cu": [[8.432, 9.586, 2.485], [1.905, 3.845, 7.331], [4.585, 0.116, 6.984], [5.924, 9.07, 6.627], [7.049, 6.772, 5.805], [6.406, 2.46, 10.18], [9.57, 0.097, 5.738], [8.181, 0.483, 1.604], [8.388, 2.166, 5.952], [1.801, 8.229, 7.441], [4.362, 3.026, 0.094], [7.107, 11.244, 6.549], [7.392, 1.501, 8.144], [0.29, 1.375, 5.156], [8.182, 5.432, 1.506], [0.56, 8.112, 0.241], [0.699, 4.467, 9.428], [5.655, 8.015, 4.142], [0.75, 1.837, 2.716], [7.566, 0.018, 4.139], [9.726, 4.722, 8.873], [2.889, 10.325, 5.854], [5.245, 0.793, 3.367], [9.982, 2.717, 4.217], [3.745, 8.104, 5.684], [4.348, 4.253, 7.391], [3.213, 0.571, 10.812], [8.313, 3.956, 10.709], [5.496, 4.992, 5.383], [9.765, 7.662, 9.235], [4.344, 6.449, 10.604], [9.791, 4.265, 6.256], [3.113, 4.172, 9.81], [3.243, 1.458, 1.776], [8.826, 6.301, 7.299], [3.687, 5.221, 1.233], [2.688, 6.181, 8.647], [1.966, 5.938, 11.065], [7.915, 9.065, 9.991], [2.754, 5.908, 6.278], [3.987, 9.268, 7.926], [10.805, 0.95, 0.744], [5.51, 8.444, 9.963], [10.263, 5.077, 3.118], [3.418, 3.677, 5.246], [7.772, 7.177, 3.339], [7.082, 2.878, 1.056], [6.095, 10.071, 2.623], [6.007, 4.941, 0.482], [7.54, 2.202, 3.335], [6.005, 5.67, 2.922], [10.615, 2.85, 10.415], [1.231, 10.65, 3.991], [1.711, 2.212, 9.253], [2.948, 7.801, 1.186], [0.599, 7.022, 9.526], [2.162, 1.454, 6.881], [4.368, 9.886, 0.498], [9.843, 6.675, 5.06], [0.173, 9.274, 9.038], [2.607, 11.133, 8.575], [10.62, 9.318, 4.503], [10.383, 8.435, 6.829], [5.303, 10.494, 4.925], [8.261, 7.775, 0.635], [7.742, 8.298, 7.817], [5.467, 4.604, 9.553], [2.458, 3.645, 2.824], [0.982, 8.769, 2.507], [6.986, 10.034, 0.379]], "Hf": [[7.911, 4.562, 4.4], [10.86, 2.274, 7.63], [1.142, 6.0, 2.065], [2.699, 8.815, 10.144], [5.753, 2.19, 5.708], [0.747, 4.258, 4.766], [7.286, 4.141, 7.689], [0.229, 0.248, 9.834], [8.178, 9.111, 5.179], [10.251, 0.081, 3.149], [2.864, 1.243, 4.378], [9.959, 9.804, 0.052], [5.679, 7.653, 1.256], [1.139, 7.595, 4.823], [0.091, 5.966, 7.256], [8.567, 1.037, 10.506], [10.467, 5.681, 11.283], [1.498, 3.036, 0.377], [9.238, 10.622, 8.263], [5.573, 0.741, 0.754], [0.497, 10.677, 6.742], [5.062, 3.318, 2.872], [3.559, 9.444, 3.193], [3.609, 6.144, 3.795], [7.49, 6.392, 9.976], [5.184, 6.753, 7.762], [6.014, 10.88, 9.233], [1.542, 10.894, 1.124], [9.639, 3.071, 1.611], [10.12, 7.604, 2.453], [4.301, 2.033, 8.713]]}}, "run_times": ["tight r²SCAN relaxation in our DFT code, 6 runs (99 to 101 atoms): 44 to 73 s each on 16 vCPUs (AMD EPYC, Intel Xeon).", "r²SCAN relaxations in our DFT code at a strain of each sign, 26 runs (99 to 101 atoms): 65 to 309 s each on 16 vCPUs (AMD EPYC, Intel Xeon)."]}